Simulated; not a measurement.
{"formula": "CaAg5Al7", "space_group": "Imm2", "property": "Bader charges", "method": {"name": "r²SCAN, with Bader's analysis of the density", "program": "our DFT code", "known_error": "In our tests on over 100 crystals, our DFT code's and VASP's mean charges of an element differed by 0.01 e in the median, and by about 0.3 e at most, in perchlorates, where our DFT code's match a calculation with all the electrons."}, "notes": ["Sites are numbered by element in the order of the structure's list, and are given only where an element's atoms differ by 0.05 e or more.", "A Bader charge is not an oxidation state: in a salt it's usually smaller, and in an alloy it also counts how the atoms share the space.", "Our own script averages the atoms' charges, and gives any maximum of the density on a bond between two like atoms of a non-metal or metalloid to those atoms.", "Electrons between the atoms, as in an electride, count as an atom's unless the density has a maximum there."], "values": {"mean_charges_e": {"Ca": 1.36, "Ag": -1.16, "Al": 0.64}, "charges_of_unlike_sites_e": {"Ag1": -0.72, "Ag2": -1.27, "Al1": 0.4, "Al2": 0.4, "Al3": 0.92, "Al4": 0.88, "Al5": 0.49}, "mean_basin_volumes_Å3": {"Ca": 14.3, "Ag": 22.6, "Al": 14.7}}, "structure": {"cell": {"a": 5.495, "b": 9.216, "c": 9.086}, "sites": [["Ca", "2a", 0, 0, 0], ["Ag", "2b", 0, 0.5, 0.2945], ["Ag", "8e", 0.2488, 0.2578, 0.7462], ["Al", "2a", 0, 0, 0.3555], ["Al", "2a", 0, 0, 0.6472], ["Al", "2b", 0, 0.5, 0.7289], ["Al", "4d", 0, 0.2787, 0.4954], ["Al", "4d", 0, 0.355, 0.0062]], "relaxed_in": "r²SCAN", "starting_structure": "a calculated one from the Alexandria database"}, "ground_state": {"method": "r²SCAN", "program": "our DFT code", "energy_above_hull_meV_per_atom": 13, "magnetic_order": "none"}, "run_times": {"this_property": ["Our DFT code, r²SCAN single point with Bader charges (13 atoms, 384 k-points): 19 s on 16 vCPUs (AMD EPYC)."]}}